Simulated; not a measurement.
{"formula": "La8Sb3AsTe4", "space_group": "R-3m", "property": "plasma frequency and Fermi velocity", "method": {"name": "r²SCAN+rVV10", "program": "The DFT code and BoltzTraP2 26.3.1", "known_error": "In our tests on 28 metals, its plasma frequencies missed the measured ones by 13% in the median and were mostly too high, most of all in the magnets Fe and FeSn, at 1.7 and 2.6 times the measured."}, "notes": ["BoltzTraP2 interpolated the bands from 2255 irreducible k-points. The sums over the Fermi surface are at 300 K, without spin–orbit coupling. The plasma frequency is Drude's, unscreened. All electrons are taken to have one mean free path λ, which isn't calculated. Correlations that make electrons heavier are left out."], "values": {"plasma_frequency_eV": 3.36, "rms_fermi_velocity_1e5_m_per_s": 5.74, "resistivity_times_mean_free_path_1e-16_ohm_m2": 26.4, "lowest_plasma_frequency_eV": 3.24, "highest_plasma_frequency_eV": 3.41, "resistivity_times_mean_free_path_along_best_axis_1e-16_ohm_m2": 25.7, "resistivity_times_mean_free_path_along_worst_axis_1e-16_ohm_m2": 27.8}, "structure": {"cell": {"a": 9.112, "c": 22.462}, "sites": [["La", "6c", 0, 0, 0.2473], ["La", "18h", 0.1619, 0.8381, 0.5782], ["Sb", "9d", 0.5, 0, 0.5], ["As", "3b", 0, 0, 0.5], ["Te", "3a", 0, 0, 0], ["Te", "9e", 0.5, 0, 0]], "relaxed_in": "r²SCAN+rVV10", "starting_structure": "a calculated one from the Alexandria database"}, "ground_state": {"method": "r²SCAN+rVV10", "program": "dft", "energy_above_hull_meV_per_atom": 8, "magnetic_order": "none"}, "notes_on_the_results": {"notes": ["The plasma frequency is 3.41 eV in the ab plane and 3.24 along c, with a root mean square of 3.36. On their own k-mesh, these sums have 0.44 states per eV and atom at the Fermi level.", "The resistivity times λ is 25.7 × 10⁻¹⁶ Ω m² in the ab plane and 27.8 along c, with a harmonic mean of 26.4."]}, "run_times": {"this_property": ["r²SCAN+rVV10 single point with band energies, 12 runs (16 atoms, 108 k-points): from 15 s (bands at 19 k-points) to 2.3 min (bands at 1,128 k-points) on 16 vCPUs (AMD EPYC), summing to 15 min.", "BoltzTraP2, band interpolation and Boltzmann transport, 6 runs (16 atoms, 6 bands): from 3 s (116 irreducible k-points) to 38 s (2,255 irreducible k-points) on 4 vCPUs (AMD EPYC), summing to 60 s.", "Together these used 3.9 vCPU-hours."]}}